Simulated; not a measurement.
{"series": "Core levels after adsorption of AcOH on hydroxylated Al₂O₃", "what_changes": "its form and face", "about": "These values are gathered from the members' own records, and the series may have further members that aren't given here. A pair of members is compared in the methods that have both. The methods disagree on it if two put it in opposite orders, each by more than any stated margin, and it's otherwise too close to tell if one is within that margin. Signs are counted likewise. A percentage is null where the mean size is within the margin. Agreement between methods doesn't show that they're right.", "quantities": [{"quantity": "O 1s binding energy from the clean face's vacuum level, in eV", "methods_and_checks": ["Plane-wave PAW DFT in VASP 6.6.1, as the difference of total energies with and without a core hole, corrected on a surface for the hole's periodic images. Each functional takes the same structure, which r²SCAN+rVV10 in our DFT code relaxed, mostly from a learned potential's proposal. Each element's binding energies are tied to one measured line, so the functionals' agreement on their size shows little, and it's their changes between members that test them. The runs have a frozen core, and on our test molecules r²SCAN's 2p shifts of Al, Si, P and S were on average 6 to 7% larger than all-electron PySCF's, by up to 0.6 eV, and some metals' were off by as large a share or more. A small shift whose initial- and final-state parts nearly cancel can be off by a larger one. A member with unlike atoms of an element gives the sort that its note names. Unless the quantity names an element, that atom can be of another element from one member to the next, as the one that binds comes first. Outside metals each face has its own zero, its vacuum level, so a change of binding energy between faces includes that of their potentials, and spectra wouldn't show it as it stands. Members can differ in their site and coverage, and their own records have the known errors."], "members": [{"member": "hydroxylated α-Al₂O₃(0001), with 15.3 bridging OH per nm²", "note": "1s of O in AcOH (which has no bond to the surface), bonded to H and C", "r²SCAN": 537.58, "HSE06": 537.56, "PBEsol": 537.56}, {"member": "hydroxylated α-Al₂O₃(1-102), with 4.1 terminal OH and 4.1 bridging OH per nm²", "note": "1s of O in AcOH, bonded to C, and to Al of the surface", "r²SCAN": 536.47, "HSE06": 536.41, "PBEsol": 536.5}, {"member": "amorphous Al₂O₃ with 7.2 OH per nm²", "note": "1s of O in AcOH, bonded to C, and to Al of the surface", "r²SCAN": 538.15, "HSE06": 538.16, "PBEsol": 538.13}]}, {"quantity": "shift from free AcOH's O bonded to H and C, in eV", "methods_and_checks": ["Plane-wave PAW DFT in VASP 6.6.1, as the difference of total energies with and without a core hole, corrected on a surface for the hole's periodic images. Each functional takes the same structure, which r²SCAN+rVV10 in our DFT code relaxed, mostly from a learned potential's proposal. Each element's binding energies are tied to one measured line, so the functionals' agreement on their size shows little, and it's their changes between members that test them. The runs have a frozen core, and on our test molecules r²SCAN's 2p shifts of Al, Si, P and S were on average 6 to 7% larger than all-electron PySCF's, by up to 0.6 eV, and some metals' were off by as large a share or more. A small shift whose initial- and final-state parts nearly cancel can be off by a larger one. A member with unlike atoms of an element gives the sort that its note names. Unless the quantity names an element, that atom can be of another element from one member to the next, as the one that binds comes first. Outside metals each face has its own zero, its vacuum level, so a change of binding energy between faces includes that of their potentials, and spectra wouldn't show it as it stands. Members can differ in their site and coverage, and their own records have the known errors."], "members": [{"member": "hydroxylated α-Al₂O₃(0001), with 15.3 bridging OH per nm²", "note": "1s of O in AcOH (which has no bond to the surface), bonded to H and C; counted from free AcOH's O bonded to H and C", "r²SCAN": -2.55, "HSE06": -2.58, "PBEsol": -2.58}, {"member": "hydroxylated α-Al₂O₃(1-102), with 4.1 terminal OH and 4.1 bridging OH per nm²", "note": "1s of O in AcOH, bonded to H and C, and to Al of the surface; counted from free AcOH's O bonded to H and C", "r²SCAN": -2.43, "HSE06": -2.44, "PBEsol": -2.47}, {"member": "amorphous Al₂O₃ with 7.2 OH per nm²", "note": "1s of O in AcOH, bonded to H and C; counted from free AcOH's O bonded to H and C", "r²SCAN": -1.01, "HSE06": -0.99, "PBEsol": -1.09}], "agreement": {"margin": 0.1, "all methods": {"on_each_member's_sign": {"agree": 3, "disagree": 0}, "on_each_pair's_order": {"agree": 3, "disagree": 0}}, "HSE06 against r²SCAN": {"on_each_member's_sign": {"agree": 3, "disagree": 0}, "on_each_pair's_order": {"agree": 3, "disagree": 0}, "mean_difference": -0.00667, "mean_absolute_difference_as_percent_of_the_mean_size": 1.0, "mean_absolute_difference_in_changes_between_members_as_percent_of_their_mean_size": 3.2}, "PBEsol against r²SCAN": {"on_each_member's_sign": {"agree": 3, "disagree": 0}, "on_each_pair's_order": {"agree": 3, "disagree": 0}, "mean_difference": -0.05, "mean_absolute_difference_as_percent_of_the_mean_size": 2.5, "mean_absolute_difference_in_changes_between_members_as_percent_of_their_mean_size": 3.2}}}, {"quantity": "C 1s binding energy from the clean face's vacuum level, in eV", "methods_and_checks": ["Plane-wave PAW DFT in VASP 6.6.1, as the difference of total energies with and without a core hole, corrected on a surface for the hole's periodic images. Each functional takes the same structure, which r²SCAN+rVV10 in our DFT code relaxed, mostly from a learned potential's proposal. Each element's binding energies are tied to one measured line, so the functionals' agreement on their size shows little, and it's their changes between members that test them. The runs have a frozen core, and on our test molecules r²SCAN's 2p shifts of Al, Si, P and S were on average 6 to 7% larger than all-electron PySCF's, by up to 0.6 eV, and some metals' were off by as large a share or more. A small shift whose initial- and final-state parts nearly cancel can be off by a larger one. A member with unlike atoms of an element gives the sort that its note names. Unless the quantity names an element, that atom can be of another element from one member to the next, as the one that binds comes first. Outside metals each face has its own zero, its vacuum level, so a change of binding energy between faces includes that of their potentials, and spectra wouldn't show it as it stands. Members can differ in their site and coverage, and their own records have the known errors."], "members": [{"member": "hydroxylated α-Al₂O₃(0001), with 15.3 bridging OH per nm²", "note": "1s of C in AcOH (which has no bond to the surface), bonded to 2 O and C; its own record has a doubt. Its energy was slow to settle, probably as electrons drifted into a level that the hole pulls down, so every functional's value may include some or all of that transfer. Its values, but for PBEsol's, are from a second start, which stops sooner, with less transfer of electrons, and where a transfer is real the first may be the better.", "HSE06": 293.88, "PBEsol": 293.48}, {"member": "hydroxylated α-Al₂O₃(1-102), with 4.1 terminal OH and 4.1 bridging OH per nm²", "note": "1s of C in AcOH, bonded to 2 O and C, and to O of the surface", "r²SCAN": 294.6, "HSE06": 294.78, "PBEsol": 294.45}, {"member": "amorphous Al₂O₃ with 7.2 OH per nm²", "note": "1s of C in AcOH, bonded to 2 O and C; its own record has a doubt. Its energy was slow to settle, probably as electrons drifted into a level that the hole pulls down, so every functional's value may include some or all of that transfer. Its values, but for PBEsol's, are from a second start, which stops sooner, with less transfer of electrons, and where a transfer is real the first may be the better.", "HSE06": 295.46, "PBEsol": 294.91}]}, {"quantity": "shift from free AcOH's C bonded to 2 O and C, in eV", "methods_and_checks": ["Plane-wave PAW DFT in VASP 6.6.1, as the difference of total energies with and without a core hole, corrected on a surface for the hole's periodic images. Each functional takes the same structure, which r²SCAN+rVV10 in our DFT code relaxed, mostly from a learned potential's proposal. Each element's binding energies are tied to one measured line, so the functionals' agreement on their size shows little, and it's their changes between members that test them. The runs have a frozen core, and on our test molecules r²SCAN's 2p shifts of Al, Si, P and S were on average 6 to 7% larger than all-electron PySCF's, by up to 0.6 eV, and some metals' were off by as large a share or more. A small shift whose initial- and final-state parts nearly cancel can be off by a larger one. A member with unlike atoms of an element gives the sort that its note names. Unless the quantity names an element, that atom can be of another element from one member to the next, as the one that binds comes first. Outside metals each face has its own zero, its vacuum level, so a change of binding energy between faces includes that of their potentials, and spectra wouldn't show it as it stands. Members can differ in their site and coverage, and their own records have the known errors."], "members": [{"member": "hydroxylated α-Al₂O₃(0001), with 15.3 bridging OH per nm²", "note": "1s of C in AcOH (which has no bond to the surface), bonded to 2 O and C; counted from free AcOH's C bonded to 2 O and C; its own record has a doubt. Its energy was slow to settle, probably as electrons drifted into a level that the hole pulls down, so every functional's value may include some or all of that transfer. Its values, but for PBEsol's, are from a second start, which stops sooner, with less transfer of electrons, and where a transfer is real the first may be the better.", "HSE06": -1.6, "PBEsol": -1.69}, {"member": "hydroxylated α-Al₂O₃(1-102), with 4.1 terminal OH and 4.1 bridging OH per nm²", "note": "1s of C in AcOH, bonded to 2 O and C, and to O of the surface; counted from free AcOH's C bonded to 2 O and C", "r²SCAN": -0.66, "HSE06": -0.7, "PBEsol": -0.72}, {"member": "amorphous Al₂O₃ with 7.2 OH per nm²", "note": "1s of C in AcOH, bonded to 2 O and C; counted from free AcOH's C bonded to 2 O and C; its own record has a doubt. Its energy was slow to settle, probably as electrons drifted into a level that the hole pulls down, so every functional's value may include some or all of that transfer. Its values, but for PBEsol's, are from a second start, which stops sooner, with less transfer of electrons, and where a transfer is real the first may be the better.", "HSE06": -0.02, "PBEsol": -0.26}]}, {"quantity": "shift from free AcOH's O bonded to C, in eV", "methods_and_checks": ["Plane-wave PAW DFT in VASP 6.6.1, as the difference of total energies with and without a core hole, corrected on a surface for the hole's periodic images. Each functional takes the same structure, which r²SCAN+rVV10 in our DFT code relaxed, mostly from a learned potential's proposal. Each element's binding energies are tied to one measured line, so the functionals' agreement on their size shows little, and it's their changes between members that test them. The runs have a frozen core, and on our test molecules r²SCAN's 2p shifts of Al, Si, P and S were on average 6 to 7% larger than all-electron PySCF's, by up to 0.6 eV, and some metals' were off by as large a share or more. A small shift whose initial- and final-state parts nearly cancel can be off by a larger one. A member with unlike atoms of an element gives the sort that its note names. Unless the quantity names an element, that atom can be of another element from one member to the next, as the one that binds comes first. Outside metals each face has its own zero, its vacuum level, so a change of binding energy between faces includes that of their potentials, and spectra wouldn't show it as it stands. Members can differ in their site and coverage, and their own records have the known errors."], "members": [{"member": "hydroxylated α-Al₂O₃(0001), with 15.3 bridging OH per nm²", "note": "1s of O in AcOH (which has no bond to the surface), bonded to C; counted from free AcOH's O bonded to C", "r²SCAN": -1.55, "HSE06": -1.59, "PBEsol": -1.57}, {"member": "hydroxylated α-Al₂O₃(1-102), with 4.1 terminal OH and 4.1 bridging OH per nm²", "note": "1s of O in AcOH, bonded to C, and to Al of the surface; counted from free AcOH's O bonded to C", "HSE06": -1.79, "PBEsol": -1.76}, {"member": "amorphous Al₂O₃ with 7.2 OH per nm²", "note": "1s of O in AcOH, bonded to C, and to Al of the surface; counted from free AcOH's O bonded to C", "r²SCAN": -0.04, "HSE06": -0.04, "PBEsol": -0.13}]}, {"quantity": "shift from free AcOH's C bonded to 3 H and C, in eV", "methods_and_checks": ["Plane-wave PAW DFT in VASP 6.6.1, as the difference of total energies with and without a core hole, corrected on a surface for the hole's periodic images. Each functional takes the same structure, which r²SCAN+rVV10 in our DFT code relaxed, mostly from a learned potential's proposal. Each element's binding energies are tied to one measured line, so the functionals' agreement on their size shows little, and it's their changes between members that test them. The runs have a frozen core, and on our test molecules r²SCAN's 2p shifts of Al, Si, P and S were on average 6 to 7% larger than all-electron PySCF's, by up to 0.6 eV, and some metals' were off by as large a share or more. A small shift whose initial- and final-state parts nearly cancel can be off by a larger one. A member with unlike atoms of an element gives the sort that its note names. Unless the quantity names an element, that atom can be of another element from one member to the next, as the one that binds comes first. Outside metals each face has its own zero, its vacuum level, so a change of binding energy between faces includes that of their potentials, and spectra wouldn't show it as it stands. Members can differ in their site and coverage, and their own records have the known errors."], "members": [{"member": "hydroxylated α-Al₂O₃(0001), with 15.3 bridging OH per nm²", "note": "1s of C in AcOH (which has no bond to the surface), bonded to 3 H and C; counted from free AcOH's C bonded to 3 H and C", "r²SCAN": -1.17, "HSE06": -1.16, "PBEsol": -1.2}, {"member": "hydroxylated α-Al₂O₃(1-102), with 4.1 terminal OH and 4.1 bridging OH per nm²", "note": "1s of C in AcOH, bonded to 3 H and C; counted from free AcOH's C bonded to 3 H and C", "r²SCAN": -1.54, "HSE06": -1.54, "PBEsol": -1.6}, {"member": "amorphous Al₂O₃ with 7.2 OH per nm²", "note": "1s of C in AcOH, bonded to 3 H and C; counted from free AcOH's C bonded to 3 H and C", "r²SCAN": -0.36, "HSE06": -0.32, "PBEsol": -0.45}], "agreement": {"margin": 0.1, "all methods": {"on_each_member's_sign": {"agree": 3, "disagree": 0}, "on_each_pair's_order": {"agree": 3, "disagree": 0}}, "HSE06 against r²SCAN": {"on_each_member's_sign": {"agree": 3, "disagree": 0}, "on_each_pair's_order": {"agree": 3, "disagree": 0}, "mean_difference": 0.0167, "mean_absolute_difference_as_percent_of_the_mean_size": 1.6, "mean_absolute_difference_in_changes_between_members_as_percent_of_their_mean_size": 3.4}, "PBEsol against r²SCAN": {"on_each_member's_sign": {"agree": 3, "disagree": 0}, "on_each_pair's_order": {"agree": 3, "disagree": 0}, "mean_difference": -0.06, "mean_absolute_difference_as_percent_of_the_mean_size": 5.9, "mean_absolute_difference_in_changes_between_members_as_percent_of_their_mean_size": 5.1}}}, {"quantity": "shift from the substrate's own line, of a surface atom that the species has changed, in eV", "methods_and_checks": ["Plane-wave PAW DFT in VASP 6.6.1, as the difference of total energies with and without a core hole, corrected on a surface for the hole's periodic images. Each functional takes the same structure, which r²SCAN+rVV10 in our DFT code relaxed, mostly from a learned potential's proposal. Each element's binding energies are tied to one measured line, so the functionals' agreement on their size shows little, and it's their changes between members that test them. The runs have a frozen core, and on our test molecules r²SCAN's 2p shifts of Al, Si, P and S were on average 6 to 7% larger than all-electron PySCF's, by up to 0.6 eV, and some metals' were off by as large a share or more. A small shift whose initial- and final-state parts nearly cancel can be off by a larger one. A member with unlike atoms of an element gives the sort that its note names. Unless the quantity names an element, that atom can be of another element from one member to the next, as the one that binds comes first. Outside metals each face has its own zero, its vacuum level, so a change of binding energy between faces includes that of their potentials, and spectra wouldn't show it as it stands. Members can differ in their site and coverage, and their own records have the known errors."], "members": [{"member": "hydroxylated α-Al₂O₃(1-102), with 4.1 terminal OH and 4.1 bridging OH per nm²", "note": "2p3/2 of surface Al bonded to 4 O, and to O of the species", "r²SCAN": 0.76, "HSE06": 0.8, "PBEsol": 0.77}, {"member": "amorphous Al₂O₃ with 7.2 OH per nm²", "note": "2p3/2 of surface Al bonded to 5 O, and to O of the species", "r²SCAN": 0.7, "HSE06": 0.72, "PBEsol": 0.67}], "agreement": {"margin": 0.1, "all methods": {"on_each_member's_sign": {"agree": 2, "disagree": 0}, "on_each_pair's_order": {"agree": 0, "disagree": 0, "too_close_to_tell": 1}}, "HSE06 against r²SCAN": {"on_each_member's_sign": {"agree": 2, "disagree": 0}, "on_each_pair's_order": {"agree": 0, "disagree": 0, "too_close_to_tell": 1}, "mean_difference": 0.03, "mean_absolute_difference_as_percent_of_the_mean_size": 4.1, "mean_absolute_difference_in_changes_between_members_as_percent_of_their_mean_size": null}, "PBEsol against r²SCAN": {"on_each_member's_sign": {"agree": 2, "disagree": 0}, "on_each_pair's_order": {"agree": 0, "disagree": 0, "too_close_to_tell": 1}, "mean_difference": -0.01, "mean_absolute_difference_as_percent_of_the_mean_size": 2.7, "mean_absolute_difference_in_changes_between_members_as_percent_of_their_mean_size": null}}}]}